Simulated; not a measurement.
{"formula": "Rb2NpS2Cl2", "space_group": "I4/mmm", "property": "Bader charges", "method": {"name": "r²SCAN+rVV10, with Bader's analysis of the density", "program": "our DFT code", "known_error": "In our tests on over 100 crystals, our DFT code's and VASP's mean charges of an element differed by 0.01 e in the median, and by about 0.3 e at most, in perchlorates, where our DFT code's match a calculation with all the electrons."}, "notes": ["A Bader charge is not an oxidation state: in a salt it's usually smaller, and in an alloy it also counts how the atoms share the space.", "Our own script averages the atoms' charges, and gives any maximum of the density on a bond between two like atoms of a non-metal or metalloid to those atoms.", "The values leave out spin–orbit coupling.", "The remaining notes are on the crystal's structure and ground state.", "A partly filled 5f shell has several states in r²SCAN, and a calculation can end in one that is up to 0.1 eV per atom above the lowest, with another gap and another ranking of the magnetic orders.", "The ground state's moments on neptunium are the spins alone, without the orbital moments that spin–orbit coupling brings. The real moments on neptunium, and their order, may be quite different, or they may vanish.", "r²SCAN puts the filled 5f levels of neptunium too high and the empty ones too low, so the real gap may be much wider than r²SCAN's.", "r²SCAN+rVV10 can choose the wrong magnetic order, or give one to a crystal that really has none."], "caution": "Some of these results are doubtful; see the notes after them.", "values": {"mean_charges_e": null}, "structure": {"cell": {"a": 5.227, "c": 16.578}, "sites": [["Rb", "4e", 0, 0, 0.3614], ["Np", "2a", 0, 0, 0], ["S", "4c", 0, 0.5, 0], ["Cl", "4e", 0, 0, 0.1655]], "relaxed_in": "r²SCAN+rVV10", "starting_structure": "a calculated one from the Alexandria database"}, "ground_state": {"method": "r²SCAN+rVV10", "program": "our DFT code", "energy_above_hull_meV_per_atom": 92, "magnetic_order": "antiferromagnetic"}, "notes_on_the_results": {"notes": ["A run for this analysis departs from the ground state's: the energy differs by over 25 meV per atom. So one of the two isn't converged, or they are in different states. For that reason its figures, which follow, don't count as the crystal's values.", "Bader charges, in e, as each element's mean: Rb +0.86, Np +2.08, S −1.12 and Cl −0.78.", "The atoms' regions have mean volumes, in Å³, of: Rb 29.1, Np 18.9, S 31.4 and Cl 38.1. They leave out 5% of the cell, where the density is under 0.001 electrons per bohr³.", "The remaining notes are on the crystal's structure and ground state.", "In its magnetic order, a distortion strains the crystal by up to 0.4%, which is averaged out in the structure that is given."]}, "run_times": {"this_property": ["Our DFT code, r²SCAN+rVV10 single point with Bader charges (14 atoms, 90 k-points, spin-polarised): 73 s on 16 vCPUs (Intel Xeon)."]}}